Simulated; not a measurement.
{"formula": "InP", "space_group": "P6_3mc", "property": "point defect", "of": {"defect": "Zr on In's site"}, "method": {"name": "HSE06 supercell at one k-point, with the atoms held where r²SCAN+rVV10 left them after a search in PBEsol, and corrected for its size", "program": "VASP 6.6.1, with our DFT code for the band gap and the permittivities, and pydefect 0.10.1 for the correction", "known_error": "Twenty donors' levels were 0.13 eV from measured ones on average, but the eight deeper than 0.1 eV were 0.3 off and the worst 1.2."}, "notes": ["Charges from +1 to −1 were calculated, in a supercell of 48 atoms whose images lie 10.8 Å apart. There, at one mean-value k-point, away from Γ, VASP relaxed eight defect structures with PBEsol, and then, with r²SCAN+rVV10, the best at each charge that the defect held. A relaxation stops, often at its first step in the second functional, once it is predicted to gain under 4 meV more in the first or 8 meV in the second, and that gain is counted. One that runs out of steps may have up to 50 meV left. The size correction (after Kumagai and Oba) uses a static permittivity of 11.8 to 12.5 by axis.", "Where Zr has a partly filled d or f shell, its levels are less sure, since its structures and spins are r²SCAN's, and a hybrid too can misplace such a shell.", "Only the nearest neighbours are listed, so longer bonds may be left out.", "The remaining notes are on the crystal's structure and ground state.", "The gap in r²SCAN+rVV10 is typically 20 to 30% too narrow, by our tests."], "caution": "Some of these results are doubtful; see the notes after them.", "values": {"host_band_gap_eV": 1.48, "stable_charges": [1, 0], "further_charges_may_be_stable": true, "transition_levels": [{"charges": "+1/0", "above_valence_band_eV": 1.38, "below_conduction_band_eV": 0.1}]}, "structure": {"cell": {"a": 4.155, "c": 6.82}, "sites": [["In", "2b", "1/3", "2/3", 0], ["P", "2b", "1/3", "2/3", 0.3745]], "relaxed_in": "r²SCAN+rVV10", "starting_structure": "a calculated one from the Open Quantum Materials Database"}, "ground_state": {"method": "r²SCAN+rVV10", "program": "our DFT code", "energy_above_hull_meV_per_atom": 0, "magnetic_order": "none"}, "notes_on_the_results": {"notes": ["VASP then ran HSE06 on four of the defect's structures and on the perfect cell, with the atoms held. Those are the states that were stable in r²SCAN or might become so, and the hybrid hasn't tested any other charge. The valence-band top is the perfect cell's highest level, moved by r²SCAN's step from its k-point to the true top, and the gap of 1.5 eV is HSE06's by our DFT code.", "As the Fermi level rises through the gap, the defect's charge goes from +1 to 0. (+1/0) lies 1.38 eV above the valence-band top and 0.10 eV below the conduction-band bottom. No negative state was found to be stable in the gap (but no starting structure put a second electron into the first one's distortion).", "Counting from the valence-band top, the study from r²SCAN+rVV10's energies, in the same gap, has (+1/0) at 1.35 eV. That study's energy at a charge of 0 isn't plain r²SCAN's, whose self-interaction tends to spread a carrier. The trapped electron's energy is taken from its orbital, as calculated in the same structure without that carrier.", "At a charge of +1, it has 4 P at 2.54 Å, where In had 4 P at 2.55 Å. At a charge of 0, with one unpaired electron and 75% of the atoms' spin on one Zr, it has 4 P at 2.56 Å, where In had 4 P at 2.55 Å.", "Another form of this crystal is 5 meV per atom lower, so this one may be unstable to a distortion that this supercell can't hold."]}, "run_times": {"this_property": ["Our DFT code, r²SCAN single point, 2 runs (4 atoms): 5 s (144 k-points) and 6 s (486 k-points) on 4 vCPUs (AMD EPYC).", "Our DFT code, r²SCAN single point with band energies, 3 runs (4 atoms): from 6 s (245 k-points, bands at 4 k-points) to 9 s (144 k-points, bands at 3 k-points) on 4 vCPUs, summing to 23 s.", "Our DFT code, HSE06 single point (4 atoms, 196 k-points): 13 s on 16 vCPUs (AMD EPYC).", "Our DFT code, r²SCAN DFPT Γ-point phonons, permittivity and Born charges with their ground state (4 atoms, 320 k-points, 847-point k-mesh for the density and further k-points of its own for the field's response): 73 s on 4 vCPUs (AMD EPYC).", "pydefect, finite-size charge corrections, 16 runs: 1 to 3 s each on 4 vCPUs, summing to 38 s.", "Its runs, timed or not, include those on the perfect crystal, and the semilocal search for the defect's structures."]}}